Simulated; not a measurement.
{"formula": "Tl2ZrBr4Cl2", "space_group": "C2/m", "property": "effective masses", "method": {"name": "r²SCAN+rVV10 without spin–orbit coupling or phonons, as the bare bands' conductivity masses, averaged over each edge's carriers at 300 K", "program": "The DFT code and BoltzTraP2 26.3.1", "known_error": "In our tests against HSE06 with spin–orbit coupling, r²SCAN's mean masses were 8% off for the electrons of 12 semiconductors and 13% off for the holes of nine, which were mostly too light."}, "notes": ["A carrier's mass is the harmonic mean over directions.", "The distance to the next band is the least at one k-point, among the states within 0.1 eV of the edge.", "Spin–orbit coupling on its heavy atoms can change the masses markedly.", "Coordinates of k are in the reciprocal axes of the conventional cell.", "The remaining notes are on the crystal's structure and ground state.", "The gap of a halide in r²SCAN+rVV10 is typically 25 to 35% too narrow, by our tests."], "values": {"electron_mass_mₑ": 1.6, "electron_masses_by_direction_mₑ": {"along b": 0.99, "at 17° from c": 1.4, "at 17° from the normal to the bc plane": 6.6}, "electron_density_of_states_mass_mₑ": 2.0, "effective_density_of_conduction_states_at_300_K_per_cm3": 7.1e+19, "conduction_bottom_at": "Γ", "distance_to_the_next_conduction_band_eV": 0.17, "hole_mass_mₑ": 1.2, "hole_masses_by_direction_mₑ": {"along c": 0.8, "along b": 1.1, "normal to the bc plane": 3.1}, "hole_density_of_states_mass_mₑ": 2.1, "effective_density_of_valence_states_at_300_K_per_cm3": 7.5e+19, "valence_top_at": "near k = (1, 0.15, 0)", "distance_to_the_next_valence_band_eV": 0.0}, "structure": {"cell": {"a": 12.209, "b": 7.398, "c": 7.557, "beta": 127.58}, "sites": [["Tl", "4i", 0.2472, 0, 0.7317], ["Zr", "2a", 0, 0, 0], ["Br", "8j", 0.034, 0.2502, 0.789], ["Cl", "4i", 0.2486, 0, 0.3045]], "relaxed_in": "r²SCAN+rVV10", "starting_structure": "a calculated one from the Alexandria database"}, "ground_state": {"method": "r²SCAN+rVV10", "program": "dft", "energy_above_hull_meV_per_atom": 0, "magnetic_order": "none"}, "run_times": {"this_property": ["r²SCAN+rVV10 single point with band energies, 6 runs (9 atoms, 36 k-points): from 3 s (bands at 90 k-points) to 16 s (bands at 320 k-points) on 16 vCPUs, summing to 50 s.", "r²SCAN+rVV10 single point with band energies (9 atoms, 36 k-points, bands at 1 k-point): 7 s on 4 vCPUs (Intel Xeon).", "BoltzTraP2, band interpolation and Boltzmann transport (9 atoms, 8 bands, 663 irreducible k-points): 32 s on 4 vCPUs (AMD EPYC).", "Together these used 16 vCPU-minutes."]}}